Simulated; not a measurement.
{"material": "amorphous Zr₇₂Si₁₃Ti₁₀Al₅ oxide", "family": "amorphous high-κ oxides", "design": {"base": "Zr", "second": "Si", "second_percent": 13, "third": "Ti", "third_percent": 10, "fourth": "Al", "fourth_percent": 5, "nitrogen": 0}, "nominal_atomic_percent": {"Al": 1.68, "O": 66.39, "Si": 4.37, "Ti": 3.36, "Zr": 24.2}, "method": "One cell of this glass, which learned potentials quenched from the melt and DFT then relaxed. One cell's values scatter about the glass's. Springs kept the hot anions from pairing. So fast a quench leaves more disorder than a real glass has, and the composition may really crystallise or unmix. VASP then calculated the cells in r²SCAN+rVV10 at one k-point, without spin. A cell counts as relaxed if no force is over 0.15 eV/Å. A learned potential proposes how the ions follow a strain or a field, and directions in which it slides are pinned. That can leave one cell's modulus a fifth too high. The moduli are Voigt's averages, an upper bound. Neighbours are counted within 1.32 times the cation's usual distance to its three nearest anions, and their means are over the cations. The mean bond length averages each kind of bond's median. The formation energy is from the elements' crystals and molecules, whose runs had their own cutoff and k-meshes, with no correction. The electrons' responses are plain r²SCAN's. The spectrum is of independent electrons on a finer mesh, with the empty bands raised by HSE06's shift. Tauc's line is fitted where α is 30,000 to 200,000 per cm, and no gap is given where it ends well below the cells' lowest transitions. The index is at 633 nm, from ε∞ in a finite field, with that spectrum's dispersion.", "check_against_measurements": {"summary": "Against measurements on dense films and bulk glasses of oxides and oxynitrides, this method's mean error, and its root-mean-square error in a change, were: density 1% low and 5% (45 cases); Young's modulus 18% low and 21% (29 cases); index 1% high and 3% (34 cases); dielectric constant κ 3% low and 37% (76 cases); Tauc gap 13% low and 23% (31 cases, and 1 with no value). Over amorphous materials of all sorts, they were 1% high and 2% for 50 bond lengths, and 1% high and 13% for 53 coordination numbers. No formation energy or thermal conductivity was compared.", "properties": {"density": {"bar": "met", "least_change_taken_as_resolved": "12%"}, "Young's modulus": {"bar": "missed, with an error in a change of 21% (23% among films), against a bar of 11% and 64% for predicting no change", "least_change_taken_as_resolved": "26%"}, "refractive index": {"bar": "missed, with an error in a change of 4.1% among films, against a bar of 3.5% and 19% for predicting no change", "least_change_taken_as_resolved": "7%"}, "dielectric constant κ": {"bar": "missed, with an error in a change of 37% (45% among films), against a bar of 15% and 90% for predicting no change", "least_change_taken_as_resolved": "57%"}, "Tauc gap": {"bar": "missed, with an error in a change of 23%, against a bar of 9% and 39% for predicting no change", "least_change_taken_as_resolved": "26%"}, "mean bond length": {"bar": "missed, with an error in a change of 2.7% among films, against a bar of 2% and 22% for predicting no change", "least_change_taken_as_resolved": "4%"}, "mean coordination number": {"bar": "missed, with an error in a change of 13% (15% among films), against a bar of 10% and 69% for predicting no change", "least_change_taken_as_resolved": "17%"}}}, "known_limit": "In the comparison with measurements, five of nine films with much La or Zr had a calculated κ of 1.6 to 1.8 times the measured one, though two of LaLuO₃ had a third too little. So a rise in κ that comes from adding either may not be real.", "atoms_in_the_cell": {"Al": 2, "O": 67, "Si": 5, "Ti": 3, "Zr": 24}, "density_g_per_cm3": 4.81, "youngs_modulus_gpa": 105.956, "mean_coordination": 5.824, "mean_bond_length_angstrom": 2.04, "formation_energy_ev_per_atom": -3.475, "static_dielectric_constant": 19.831, "refractive_index": 2.085, "tauc_gap_ev": 4.371, "bulk_modulus_gpa": 95.822, "shear_modulus_gpa": 40.266, "electronic_dielectric_constant": 4.203, "hse06_gap_between_levels_at_gamma_ev": 4.361, "failures": [], "structure_from_the_learned_potential": {"cubic_cell_side_angstrom": 10.75, "positions_angstrom": {"Al": [[8.595, 0.273, 9.729], [3.733, 7.181, 2.766]], "O": [[1.419, 1.822, 9.113], [2.294, 7.375, 3.879], [3.956, 1.076, 10.531], [10.442, 4.802, 3.71], [5.427, 1.712, 5.526], [8.941, 1.98, 8.8], [10.501, 7.618, 9.797], [9.498, 5.476, 1.161], [3.069, 9.081, 5.837], [4.044, 3.806, 0.213], [5.195, 7.283, 1.545], [2.988, 9.493, 9.866], [7.004, 1.356, 10.124], [1.571, 5.02, 1.292], [3.464, 2.94, 8.046], [9.85, 5.258, 8.704], [1.544, 8.305, 7.58], [8.324, 1.942, 4.933], [7.225, 7.012, 10.594], [5.067, 4.883, 8.029], [4.779, 1.769, 2.406], [7.618, 10.165, 8.34], [10.558, 8.442, 4.012], [3.524, 6.719, 10.154], [9.356, 0.588, 0.648], [4.924, 7.402, 4.117], [5.447, 8.354, 8.949], [8.068, 9.363, 10.566], [3.849, 7.137, 7.291], [1.551, 4.838, 9.185], [10.199, 10.731, 5.823], [0.65, 5.97, 6.084], [10.688, 2.404, 4.66], [3.953, 5.456, 2.752], [3.037, 8.455, 1.715], [9.207, 4.364, 6.216], [2.039, 3.544, 3.475], [7.661, 6.987, 7.932], [9.591, 0.298, 3.322], [0.418, 7.471, 1.581], [4.644, 10.641, 7.248], [6.559, 2.379, 7.702], [10.263, 10.3, 9.273], [9.277, 2.704, 2.337], [9.656, 8.391, 6.835], [7.389, 4.005, 4.001], [4.861, 3.63, 4.088], [6.186, 4.226, 1.793], [7.403, 3.985, 9.781], [4.976, 10.142, 4.273], [8.746, 6.84, 4.941], [2.837, 2.263, 5.845], [5.533, 9.641, 0.757], [1.906, 2.155, 1.366], [7.063, 8.764, 3.62], [2.027, 0.337, 7.227], [7.547, 6.373, 2.504], [2.086, 10.676, 3.84], [7.259, 1.017, 2.251], [3.043, 4.986, 5.83], [10.582, 3.539, 0.004], [8.961, 8.465, 1.978], [6.143, 8.416, 6.109], [0.893, 2.997, 7.079], [7.612, 10.452, 5.467], [0.997, 10.106, 1.127], [5.89, 5.311, 5.652]], "Si": [[5.735, 8.761, 4.576], [8.885, 1.158, 2.067], [2.177, 2.012, 7.528], [9.733, 1.098, 4.761], [7.399, 2.572, 9.06]], "Ti": [[7.24, 8.365, 9.131], [4.056, 8.231, 0.176], [9.073, 3.713, 4.572]], "Zr": [[0.473, 3.527, 1.985], [7.52, 5.168, 0.66], [1.414, 9.074, 2.907], [3.526, 4.757, 9.404], [6.324, 2.211, 3.792], [10.175, 8.995, 0.385], [0.246, 9.776, 7.514], [4.591, 3.618, 6.33], [3.405, 0.231, 5.264], [2.056, 0.747, 10.714], [9.537, 6.267, 6.938], [3.557, 9.093, 7.936], [5.584, 0.852, 0.776], [1.33, 4.0, 5.263], [6.526, 0.415, 6.898], [0.383, 5.859, 10.6], [9.676, 6.719, 2.918], [3.639, 3.556, 2.156], [5.794, 6.589, 7.129], [2.352, 7.088, 5.893], [5.9, 5.452, 3.522], [8.828, 8.913, 5.015], [10.569, 3.379, 8.837], [6.983, 8.322, 1.529]]}}, "structure_relaxed_by_dft": {"cubic_cell_side_angstrom": 10.751, "positions_angstrom": {"Al": [[8.599, 0.277, 9.728], [3.729, 7.171, 2.757]], "O": [[1.408, 1.832, 9.1], [2.296, 7.368, 3.868], [3.932, 1.056, 10.524], [10.421, 4.803, 3.722], [5.437, 1.719, 5.531], [8.941, 1.977, 8.801], [10.498, 7.635, 9.776], [9.532, 5.455, 1.172], [3.084, 9.073, 5.838], [4.044, 3.783, 0.208], [5.201, 7.273, 1.533], [2.992, 9.473, 9.869], [7.004, 1.354, 10.128], [1.582, 5.042, 1.282], [3.461, 2.942, 8.045], [9.85, 5.279, 8.718], [1.55, 8.3, 7.568], [8.317, 1.94, 4.933], [7.255, 7.011, 10.602], [5.072, 4.88, 8.031], [4.77, 1.768, 2.407], [7.625, 10.163, 8.343], [10.564, 8.434, 4.008], [3.516, 6.709, 10.151], [9.358, 0.575, 0.65], [4.915, 7.409, 4.105], [5.459, 8.335, 8.96], [8.072, 9.365, 10.567], [3.855, 7.13, 7.297], [1.545, 4.839, 9.178], [10.207, 10.733, 5.823], [0.651, 5.975, 6.08], [10.675, 2.415, 4.669], [3.962, 5.452, 2.745], [3.044, 8.453, 1.712], [9.194, 4.368, 6.244], [2.019, 3.569, 3.467], [7.679, 6.995, 7.927], [9.583, 0.294, 3.327], [0.425, 7.485, 1.572], [4.65, 10.631, 7.251], [6.556, 2.385, 7.711], [10.275, 10.309, 9.283], [9.27, 2.699, 2.328], [9.656, 8.4, 6.838], [7.383, 4.0, 4.011], [4.849, 3.627, 4.085], [6.2, 4.207, 1.802], [7.418, 3.989, 9.791], [4.985, 10.158, 4.282], [8.747, 6.843, 4.938], [2.841, 2.268, 5.84], [5.531, 9.646, 0.767], [1.893, 2.173, 1.357], [7.062, 8.762, 3.622], [2.032, 0.341, 7.216], [7.556, 6.366, 2.51], [2.087, 10.674, 3.845], [7.253, 1.003, 2.25], [3.04, 4.986, 5.828], [10.593, 3.526, 10.743], [8.962, 8.46, 1.98], [6.133, 8.4, 6.109], [0.888, 3.005, 7.067], [7.617, 10.44, 5.486], [0.995, 10.11, 1.134], [5.887, 5.32, 5.649]], "Si": [[5.729, 8.761, 4.576], [8.879, 1.151, 2.065], [2.171, 2.017, 7.523], [9.733, 1.098, 4.765], [7.401, 2.574, 9.068]], "Ti": [[7.257, 8.367, 9.133], [4.059, 8.224, 0.172], [9.058, 3.719, 4.598]], "Zr": [[0.455, 3.56, 1.971], [7.542, 5.162, 0.68], [1.419, 9.061, 2.9], [3.526, 4.745, 9.401], [6.314, 2.207, 3.782], [10.173, 9.001, 0.385], [0.253, 9.778, 7.518], [4.59, 3.622, 6.318], [3.398, 0.239, 5.267], [2.022, 0.761, 10.716], [9.549, 6.282, 6.952], [3.566, 9.082, 7.938], [5.562, 0.86, 0.769], [1.319, 4.013, 5.26], [6.519, 0.427, 6.901], [0.397, 5.88, 10.584], [9.681, 6.716, 2.926], [3.622, 3.552, 2.159], [5.804, 6.581, 7.149], [2.365, 7.088, 5.891], [5.899, 5.45, 3.525], [8.833, 8.919, 5.006], [10.565, 3.395, 8.824], [6.986, 8.329, 1.537]]}}, "run_times": ["melt and quench on the learned potential PET-MAD-S 1.6 (with VASP's single points, to correct its pressure), 6 runs (98 to 101 atoms): 7,183 to 7,820 s each on 4 vCPUs (AMD EPYC).", "r²SCAN+rVV10 relaxation in VASP, 6 runs (98 to 101 atoms): 350 to 802 s each on 16 vCPUs (AMD EPYC, Intel Xeon).", "r²SCAN response to a field in VASP, 4 runs (98 to 101 atoms): 1,787 to 2,252 s each on 16 vCPUs (AMD EPYC).", "r²SCAN+rVV10 force constants in VASP, 4 runs (98 to 101 atoms): 555 to 876 s each on 16 vCPUs (AMD EPYC, Intel Xeon).", "r²SCAN+rVV10 elastic constants in VASP, 6 runs (98 to 101 atoms): 783 to 1,191 s each on 16 vCPUs (AMD EPYC, Intel Xeon).", "HSE06 levels in VASP, 4 runs (98 to 101 atoms): 148 to 414 s each on 16 vCPUs (AMD EPYC, Intel Xeon).", "r²SCAN optical spectrum in VASP, 4 runs (98 to 101 atoms): 878 to 1,172 s each on 16 vCPUs (AMD EPYC)."]}